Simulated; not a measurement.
{"formula": "YNiSn", "space_group": "P-62m", "property": "optical response and colour of a metal", "method": {"name": "r²SCAN", "program": "dft", "known_error": "In our tests on 21 metals, its reflectance near 633 nm missed the measured one by 4 percentage points in the median, but by 19 to 28 in copper, TiN and AuAl₂, and in an earlier test by 38 in VN."}, "notes": ["The spectrum is that of independent particles, without local fields or spin–orbit coupling. The free electrons' damping isn't calculated, but taken as 0.1 eV. The transitions between bands are smeared by 0.1 eV, and their lifetimes, which would smooth peaks and dips, are left out.", "A reflectance is a flat surface's at normal incidence, and the colour is that of its mirror reflection in daylight. They and ε are means over polarisations. The film is free-standing and has that mean ε, and the sunlight is AM1.5G. The sphere is far smaller than the wavelength, and a value for a range is a mean over photon energy. The dip is the lowest clear local minimum from 390 to 750 nm, and its place is only rough.", "The lowest plasmon is taken as the first energy at which ε₁ rises through zero with an ε₂ under 2, or under 5 if that zero is sharp. The strongest peak of energy loss can lie far higher. Over 8 eV ε₁ often grazes zero, so the plasmon can be many eV wide, and another zero could have counted. Its energy hasn't been tested against measurement."], "structure": {"cell": {"a": 7.243, "c": 3.93}, "sites": [["Y", "3f", 0.4078, 0, 0], ["Ni", "1a", 0, 0, 0], ["Ni", "2d", "1/3", "2/3", 0.5], ["Sn", "3g", 0.7442, 0, 0.5]], "relaxed_in": "r²SCAN", "starting_structure": "a calculated one from the Materials Cloud three-dimensional crystals database, as copied in the data set Massive Atomic Diversity"}, "values": {"unscreened_plasma_energy_of_free_electrons_eV": 2.87, "least_unscreened_plasma_energy_over_polarisations_eV": 2.38, "polarisation_of_plasmon_and_onset": "along c", "lowest_plasmon_eV": 14.38, "interband_onset_eV": null, "reflectance_percent": {"450 nm": 47, "550 nm": 46, "633 nm": 57, "650 nm": 58}, "permittivity_at_633_nm": {"ε1": -2.0, "ε2": 22}, "dip_in_reflectance": {"wavelength_nm": 500, "reflectance_percent": 43}, "interband_ε2": {"0.5 eV": 12, "0.75 eV": 9.7, "1 eV": 25, "1.25 eV": 43, "1.5 eV": 33, "2 eV": 20, "3 eV": 19, "5 eV": 8.0}, "plasmonic_quality_−ε1/ε2_at_633_nm": 0.09, "colour_CIELAB": {"L*": 75, "a*": 8, "b*": 1, "C*": 8}, "sunlight_absorbed_by_an_opaque_piece_percent": 46, "daylight_through_a_10_nm_film_percent": 28, "width_of_hyperbolic_range_eV": 0.0, "absorption_of_a_small_sphere_in_water_um2_per_um3": {"400 to 700 nm": 13, "700 to 1350 nm": 3.6}, "mean_interband_ε2_from_800_to_2500_nm": 26}, "ground_state": {"method": "r²SCAN", "program": "dft", "energy_above_hull_meV_per_atom": 25, "magnetic_order": "none"}, "notes_on_the_results": {"notes": ["The free electrons' plasma energy is 2.87 eV (2.4 across c and 3.7 along c). The plasmon is given for light polarised along c, where the crystal conducts best. That polarisation's ε₁ first rises through zero at 0.58 eV, but with an ε₂ of 9.3 that is too damped to count as a plasmon. The lowest zero that is sharp, or has little loss, is the plasmon at 14.38 eV.", "Up to 8 eV, the mean ε₂ of the transitions between bands has local peaks of 43 at 1.3 eV and 19 at 3.0 eV. For light polarised along c, the ε₂ of the transitions between bands is already over 1 at 0.3 eV, the lowest energy that is looked at, so no onset is given. A clear window, in which it stays under 1 just above the plasmon, is looked for only where the plasmon lies under 5 eV.", "The absorption of a small sphere of it in water has no strong, clear peak between 0.5 and 5 eV, but rises to 66 μm² per μm³ by 5 eV. The sphere's plasmon needs ε₁ near −3.5 and a small ε₂.", "From 1.32 eV to 1.94 eV, ε₁ is negative for one polarisation and positive for another, and that is the widest of several such stretches. But to count as hyperbolic it has to be larger in size than ε₂ in both, and no such range is 0.05 eV wide. Within that stretch it comes nearest at 1.72 eV, where ε is 7.6 + 25i across c and −6.2 + 21i along c.", "The remaining notes are on the crystal's structure and ground state.", "The crystal lies 25 meV per atom above another structure of this formula, a measured one (COD 1523634) in space group Pnma."]}, "run_times": {"this_property": ["r²SCAN single point with independent-particle optics (9 atoms, 396 k-points, 82 empty bands): 18 min on 4 vCPUs (AMD EPYC)."]}}